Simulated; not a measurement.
{"formula": "Au2ZrIn", "space_group": "Fm-3m", "property": "surface energy and work function", "of": {"face": "(1 1 1)", "terminations": ["In, with Au at 0.98 Å beneath it as cut", "Au, with Zr at 0.98 Å beneath it as cut"]}, "method": {"name": "r²SCAN on a slab", "program": "dft", "known_error": "In our r²SCAN tests, work functions were 0.2 eV too low on average and up to 0.7 (37 faces of 16 crystals), and five elements' mean surface energies within 21% of measurement; compounds' are untested."}, "notes": ["The surface stress is rough: in our test on one face of a metal, it went from 0.8 to 1.9 N/m with the mesh and the thickness.", "The cut breaks 20.2 Au–In (2.93 Å), 15.1 Au–Au (3.38 Å), 15.1 Zr–In (3.38 Å) and 10.1 Au–Zr (2.93 Å) bonds per nm², for the two new faces together.", "The slab's two sides differ, so its energy and stress are their means, and any pair of numbers is in the order of the terminations.", "The slab is bare and stoichiometric. A learned potential (PET-OMat) chose its cut and starting positions, from which r²SCAN relaxed it, with its middle held. A reconstruction may have been missed, and no other thickness was tried.", "The values leave out spin–orbit coupling."], "caution": "Some of these results are doubtful; see the notes after them.", "values": {"mean_surface_energy_J_per_m2": 1.04, "work_function_eV": [4.44, 5.0], "mean_tensile_surface_stress_averaged_over_directions_N_per_m": 2.3, "outer_atoms_move_out_from_slab_middle_A": [{"In": -0.18}, {"Au": -0.29}]}, "structure": {"cell": {"a": 6.77}, "sites": [["Au", "8c", 0.25, 0.25, 0.25], ["Zr", "4a", 0, 0, 0], ["In", "4b", 0.5, 0.5, 0.5]], "relaxed_in": "r²SCAN", "starting_structure": "a measured one from the Crystallography Open Database", "slab": {"atoms": 16, "thickness_A": 15.6, "surface_cell": {"a": 4.79, "b": 4.79, "gamma": 120.0}}}, "ground_state": {"method": "r²SCAN", "program": "dft", "energy_above_hull_meV_per_atom": 29, "magnetic_order": "none"}, "notes_on_the_results": {"notes": ["Relaxing moves Au atoms by up to 1.7 Å, so the values are of a face that has rearranged, and may no longer end as it was cut.", "Another cut of this face gives 0.99 J/m²."]}, "run_times": {"this_property": ["The learned potential PET-OMat, first guess at the structure, which DFT may not use (4 atoms): 9 s on 4 vCPUs (Intel Xeon).", "The learned potential PET-OMat, screening and relaxations of candidate slabs, 3 runs (at most 112 atoms): from 26 s (1 face) to 97 s (8 faces) on 16 vCPUs (AMD EPYC), summing to 3.2 min.", "r²SCAN relaxation in a fixed cell (28 atoms, 48 k-points, cell with vacuum, 5 steps): 4 s on one H100 GPU.", "r²SCAN single point, 2 runs: 84 s (8 atoms, 1,428 k-points) and 2.0 min (28 atoms, 96 k-points, cell with vacuum) on 16 vCPUs (Intel Xeon).", "r²SCAN single point (4 atoms, 2,688 k-points): 41 s on 4 vCPUs (AMD EPYC 9R45).", "r²SCAN relaxation in a fixed cell, 4 runs (cell with vacuum): from 16 s (16 atoms, 64 k-points, 4 steps) to 72 s (32 atoms, 40 k-points, 7 steps) on 16 vCPUs (AMD EPYC), summing to 3.0 min.", "r²SCAN single point, 5 runs: from 16 s (16 atoms, 144 k-points, cell with vacuum) to 80 s (40 atoms, 72 k-points, cell with vacuum) on 16 vCPUs (AMD EPYC), summing to 3.4 min.", "r²SCAN single point, 2 runs (4 atoms): 33 s (2,448 k-points) and 37 s (2,880 k-points) on 4 vCPUs (AMD EPYC).", "Together these used 3.6 vCPU-hours and 4 s of an H100.", "These runs were for 5 cuts of its faces together."]}}